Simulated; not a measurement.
{"formula": "K6MgBr8", "space_group": "Fm-3m", "property": "Bader charges", "method": {"name": "r²SCAN+rVV10, with Bader's analysis of the density", "program": "our DFT code", "known_error": "In our tests on over 100 crystals, our DFT code's and VASP's mean charges of an element differed by 0.01 e in the median, and by about 0.3 e at most, in perchlorates, where our DFT code's match a calculation with all the electrons."}, "notes": ["A Bader charge is not an oxidation state: in a salt it's usually smaller, and in an alloy it also counts how the atoms share the space.", "Our own script averages the atoms' charges, and gives any maximum of the density on a bond between two like atoms of a non-metal or metalloid to those atoms.", "The remaining notes are on the crystal's structure and ground state.", "The gap of a halide in r²SCAN+rVV10 is typically 25 to 35% too narrow, by our tests."], "structure": {"cell": {"a": 12.908}, "sites": [["K", "24d", 0, 0.25, 0.25], ["Mg", "4a", 0, 0, 0], ["Br", "8c", 0.25, 0.25, 0.25], ["Br", "24e", 0.2114, 0, 0]], "relaxed_in": "r²SCAN+rVV10", "starting_structure": "a calculated one, made by putting other elements into a structure from the Materials Project or the Crystallography Open Database and relaxing it with the learned potential PET-OMat"}, "values": {"mean_charges_e": {"K": 0.84, "Mg": 1.72, "Br": -0.85}, "mean_basin_volumes_Å3": {"K": 21.8, "Mg": 6.2, "Br": 43.7}}, "ground_state": {"method": "r²SCAN+rVV10", "program": "our DFT code", "energy_above_hull_meV_per_atom": 21, "magnetic_order": "none"}, "notes_on_the_results": {"notes": ["The basins leave out 9% of the cell, where the density is under 0.001 electrons per bohr³."]}, "run_times": {"this_property": ["Our DFT code, r²SCAN+rVV10 single point with Bader charges (15 atoms, 4×4×4 k-mesh): 30 s on 4 vCPUs (Intel Xeon)."]}}